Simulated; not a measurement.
{"property": "core-level binding energies and their shifts (XPS)", "surface": "β-Si₃N₄(0001) with 6.0 NH₂ and 6.0 NH per nm²", "species": "What this step leaves on the surface.", "step": "Hydrogen abstraction by a radical, on β-Si₃N₄(0001) with 6.0 NH₂ and 6.0 NH per nm²: first SiH(NMe₂)₃ binds at N–H and loses NMe₂ as HNMe₂; and in this step the radical H takes a hydrogen from the grafted group's central atom", "equation": "N–SiH(NMe₂)₂* + H → N–Si(NMe₂)₂* + H₂", "notation": "A star marks what is bound to the surface. The atoms before a grafted atom count the surface's hydrogens that its ligands have taken, and it may be bonded to more. NMe₂ is dimethylamido.", "molecules": ["SiH(NMe₂)₃, tris(dimethylamino)silane (3DMAS)", "H, hydrogen atom", "H₂, hydrogen"], "structure_from": "r²SCAN+rVV10 in our DFT code relaxed it, after a search with a learned potential. In that functional the step's energy is -0.64 eV, where a negative one is downhill. That doesn't show that the step occurs, and the product may have lower forms.", "series": ["Core levels after a step on several surfaces: first SiH(NMe₂)₃ binds at X–H and loses NMe₂ as HNMe₂; and in this step the radical H takes a hydrogen from the grafted group's central atom, changing the surface", "Core levels after a step on β-Si₃N₄(0001) with 6.0 NH₂ and 6.0 NH per nm²: first SiH(NMe₂)₃ binds at N–H and loses NMe₂ as HNMe₂; and in this step the radical R takes a hydrogen from the grafted group's central atom, changing the radical R"], "slab": "The slab was cut from the bulk crystal, with five atomic planes. Its lowest layers are held at the bulk's places, and their cut bonds are capped with H. Its top was annealed with the learned potential PET-MAD-S 1.6, and r²SCAN+rVV10 then chose among several forms. Here its cell has 46 Si, 71 N, 56 H and 4 C in all, on 1.50 nm², which makes 0.67 of the added species per nm². The crystal's own narrow channels run straight through the slab, to its held back.", "definition": "A binding energy is the energy that takes one electron out of that atom's core shell, with the other electrons relaxed and the nuclei held, as in the main line of an X-ray photoelectron spectrum (XPS). It counts from the clean face's vacuum level, with the substrate's own lines held where they are on the clean face, as spectra are aligned in practice. A measured spectrum counts from the sample's Fermi level, and so lies several eV lower, so it's the distances between the lines here, the substrate's included, that compare with one. A shift is this line less the other, so that a positive one is a higher binding energy. Its initial-state part is the change in the depth of the shell's Kohn–Sham level without a hole, and its final-state part is the rest, which is negative where the hole is better screened. Satellites, multiplets and vibrations are left out.", "method": "Plane-wave PAW DFT in VASP 6.6.1, in r²SCAN, HSE06 and PBEsol, all on that one structure, with a cutoff of 450 eV, real-space projectors, Gaussian smearing of 0.05 eV, the Γ point, and the Coulomb kernel cut off across the vacuum. The PAW files are Si_GW, N_GW, H and C. Each energy is the difference of two self-consistent total energies, with and without the hole (ΔSCF). The hole is spherical and has no spin, and the rest of the core is frozen. The runs are spin-polarised, with the total moment held at 1 μB. The electron leaves the slab. Our own classical correction turns the thin slab, with a hole in every cell, into a thick solid with one hole. It treats the hole as a charge in a layered dielectric (after Komsa and Pasquarello, Phys. Rev. Lett. 110, 095505, 2013), whose permittivity is the slab's own answer to a field in r²SCAN. With a hole the bands' fillings are held, with few or no empty bands, so VASP's warnings of too few bands and of their order are expected. The energy is minimised until a step gains under 3 meV, or for at most 21 steps (twice, if those still gain over 30), in PBEsol from the ground state's orbitals, and then in each other functional from the last one's. That aims at the state which grows out of the ground state, though where the hole pulls an empty level down, electrons can drift into it. Charges are Bader's, from critic2, and count the hole's own. They're only a rough guide to a shift, since a hole makes its atom's basin swell, and the border between two atoms of one element moves easily. So a species' gain of Bader electrons overstates what the hole draws from the slab, most of all where its atom is bonded to the surface. A bond here is a distance within about 0.4 Å of the sum of two covalent radii. For H that is 0.3 Å, so a line's fragment may be named without an H that bridges to the surface.", "scale": "The calculation gives only differences, so each functional is made to match one measured line of each element, which no shift depends on: Si 2p3/2 at 107.1 eV in SiH4 gas (our estimate from the 107.3 eV that Ozaki et al., 2016 give for Si 2p, which we take for the doublet's centre); N 1s at 405.52 eV in NH3 gas (as given by Jana and Herbert, 2023); C 1s at 290.84 eV in CH4 gas (as given by Wang and Chong, 2025).", "known_errors": "Our lab check was on OH, water and small molecules on oxides, half of them on TiO₂. r²SCAN missed 14 measured shifts between two lines of one element in one sample by 0.30 eV on average, or 11% of their mean size (HSE06 by 0.31 eV and PBEsol by 0.29 eV), and by 1.1 at most, and had the right sign in 14 of the 14 of 0.2 eV or more. It missed 4 distances between lines of unlike elements by 0.34 eV on average, or 0.16% (HSE06 by 0.26 eV and PBEsol by 0.53 eV), and by 0.5 at most. That met our own marks. It had no case like this one, with such a species on this sort of substrate, so these values' errors may be larger. On the molecules by which we chose the PAW files, r²SCAN's shifts differed on average from those of all-electron PySCF, whose whole core relaxes, by 0.18 eV for Si (7%; 6 molecules; 0.11 eV in the final-state part alone), 0.04 eV for N (1%; 8 molecules; 0.02 eV in the final-state part alone) and 0.05 eV for C (1%; 10 molecules; 0.03 eV in the final-state part alone). In tests on a few insulators and semiconductors, a line moved by 0.03 eV on average and 0.16 at most with the holes twice as far apart, at the same coverage (21 holes, in PBEsol); by 0.03 eV on average and 0.10 at most with a thicker slab (9 holes, in PBEsol); by 0.01 eV on average and 0.08 at most with a finer k-mesh (15 holes, in PBEsol); by 0.03 eV on average and 0.13 at most with a cutoff of 600 eV and exact projectors (9 holes, in r²SCAN). Between our thin slabs of one compound, the distance of the substrate's own lines from each other varies by up to about 0.4 eV (0.7 in SrTiO₃). No shift of a surface species from a free molecule was checked against measurements, and such a one also has the error of the face's vacuum level. The lines are for this coverage, and include the field of the species in the other cells. In three PBEsol tests outside metals, a quarter of the coverage moved a line by 0.14 to 0.37 eV, or 14 to 27% of the species' change to the vacuum level. A line also depends on its structure: bonds 0.02 Å shorter moved one molecule's Hf 4f by 0.22 eV.", "substrate": {"about": "Its own lines are of a hole on one atom near the clean slab's middle, which is only 4 Å under its outermost atoms, moved by their initial-state shifts to the mean of that element's atoms there.", "binding_energy_eV": {"Si 2p3/2": {"r²SCAN": 104.67, "HSE06": 104.68, "PBEsol": 104.55}, "N 1s": {"r²SCAN": 400.42, "HSE06": 400.44, "PBEsol": 400.55}}, "standard_deviation_of_those_atoms'_levels_in_r²SCAN_eV": {"Si": 0.05, "N": 0.1}, "electronic_permittivity_in_the_slab's_middle_in_r²SCAN": 4.1, "change_of_the_vacuum_level_from_the_clean_face's_in_r²SCAN_eV": 0.04}, "lines": [{"line": "Si 2p3/2", "atom": "Si1", "which_is": "Si in C4H12N2Si, bonded to 2 N, and to N of the surface", "atoms_like_it_with_itself": 1, "bond_lengths_ang": {"N": [1.73, 1.74], "surface N": [1.72]}, "height_over_the_clean_face's_outermost_heavy_atom_ang": 1.5, "binding_energy_eV": {"r²SCAN": 104.73, "HSE06": 104.85, "PBEsol": 104.61}, "shifts": [{"from": "the substrate's own line", "eV": {"r²SCAN": 0.06, "HSE06": 0.18, "PBEsol": 0.06}, "initial-state_part_in_r²SCAN_eV": 0.08, "final-state_part_in_r²SCAN_eV": -0.02}, {"from": "free SiH(NMe2)3's Si bonded to H and 3 N", "eV": {"r²SCAN": -1.43, "HSE06": -1.35, "PBEsol": -1.47}, "initial-state_part_in_r²SCAN_eV": -0.06, "final-state_part_in_r²SCAN_eV": -1.37}], "in_r²SCAN": {"bader_charge_without_and_with_the_hole_e": [2.29, 2.2], "species'_gain_of_bader_electrons_with_the_hole": 0.45, "moment_without_and_with_the_hole_muB": [0.24, 0.2], "correction_for_the_hole's_images_already_included_eV": 2.35}}, {"line": "N 1s", "atom": "N2", "which_is": "N in C4H12N2Si, bonded to 2 C and Si", "atoms_like_it_with_itself": 2, "bond_lengths_ang": {"C": [1.45, 1.45], "Si": [1.73]}, "hydrogen_bonds": ["accepted from N, 2.26 Å from the H"], "height_over_the_clean_face's_outermost_heavy_atom_ang": 2.3, "binding_energy_eV": {"r²SCAN": 402.69, "HSE06": 402.71, "PBEsol": 402.81}, "shifts": [{"from": "the substrate's own line", "eV": {"r²SCAN": 2.27, "HSE06": 2.28, "PBEsol": 2.26}, "initial-state_part_in_r²SCAN_eV": 1.61, "final-state_part_in_r²SCAN_eV": 0.66}, {"from": "free SiH(NMe2)3's N bonded to 2 C and Si", "eV": {"r²SCAN": -1.06, "HSE06": -1.08, "PBEsol": -1.1}, "initial-state_part_in_r²SCAN_eV": -0.03, "final-state_part_in_r²SCAN_eV": -1.03}], "in_r²SCAN": {"bader_charge_without_and_with_the_hole_e": [-1.56, -1.35], "species'_gain_of_bader_electrons_with_the_hole": 0.15, "range_of_the_like_atoms'_initial-state_shifts_from_this_one_eV": [0.0, 0.06], "correction_for_the_hole's_images_already_included_eV": 2.46}}, {"line": "C 1s", "atom": "C3", "which_is": "C in C4H12N2Si, bonded to 3 H and N", "atoms_like_it_with_itself": 4, "bond_lengths_ang": {"H": [1.09, 1.1, 1.1], "N": [1.45]}, "height_over_the_clean_face's_outermost_heavy_atom_ang": 2.5, "binding_energy_eV": {"r²SCAN": 289.98, "HSE06": 290.0, "PBEsol": 289.92}, "shifts": [{"from": "free SiH(NMe2)3's C bonded to 3 H and N", "eV": {"r²SCAN": -1.15, "HSE06": -1.14, "PBEsol": -1.2}, "initial-state_part_in_r²SCAN_eV": -0.14, "final-state_part_in_r²SCAN_eV": -1.01}], "in_r²SCAN": {"bader_charge_without_and_with_the_hole_e": [0.4, -0.75], "species'_gain_of_bader_electrons_with_the_hole": 0.1, "range_of_the_like_atoms'_initial-state_shifts_from_this_one_eV": [-0.12, 0.1], "correction_for_the_hole's_images_already_included_eV": 2.47}}, {"line": "N 1s", "atom": "N4", "which_is": "surface N bonded to H and Si, and to Si of the species", "atoms_like_it_with_itself": 1, "bond_lengths_ang": {"H": [1.02], "Si": [1.73], "species Si": [1.72]}, "hydrogen_bonds": ["donated to N, 2.16 Å from the H"], "height_over_the_clean_face's_outermost_heavy_atom_ang": 0.1, "binding_energy_eV": {"r²SCAN": 401.35, "HSE06": 401.35, "PBEsol": 401.43}, "shifts": [{"from": "the substrate's own line", "eV": {"r²SCAN": 0.93, "HSE06": 0.91, "PBEsol": 0.88}, "initial-state_part_in_r²SCAN_eV": 0.64, "final-state_part_in_r²SCAN_eV": 0.29}], "in_r²SCAN": {"bader_charge_without_and_with_the_hole_e": [-2.0, -1.6], "correction_for_the_hole's_images_already_included_eV": 2.22}}], "agreement_of_the_functionals": {"shifts_whose_sign_they_agree_on": 5, "shifts_whose_sign_they_disagree_on": 0, "other_shifts_within_0.1_eV_of_zero_in_one_or_more": 1, "their_mean_span": "0.07 eV, or 6% of the shifts' mean size"}, "clean_face's_top_atoms'_binding_energies_in_r²SCAN_eV": ["N bonded to 2 H and Si, 0.0 Å deep: 402.16", "Si bonded to 4 N, 1.4 Å deep: 104.83", "N bonded to H and 2 Si, 1.5 Å deep: 400.95", "N bonded to 3 Si, 1.2 Å deep: 400.59", "Si bonded to 4 N, 2.9 Å deep: 104.71", "N bonded to 3 Si, 2.9 Å deep: 400.64"], "structure": {"about": "In Å, with z along the outward normal. The atoms with lines are numbered, and the rest of the species and the slab's nearest atoms follow.", "cell_ang": [[13.158, 0.0, 0.0], [-6.579, 11.395, 0.0], [0.0, 0.0, 23.0]], "atoms": ["Si1 0.00 0.00 0.00", "N2 -1.27 0.89 0.76", "C3 -2.58 0.29 0.97", "N4 -0.46 -0.74 -1.48", "C -1.03 2.04 1.61", "H -2.66 -0.63 0.40", "H -3.39 0.97 0.65", "H -2.75 0.05 2.03", "H -1.77 2.83 1.42", "H -0.04 2.46 1.41", "H -1.09 1.80 2.68", "C 1.49 -2.26 0.62", "N 0.50 -1.29 1.04", "C 0.45 -1.15 2.48", "H 1.54 -2.32 -0.47", "H 1.24 -3.26 1.00", "H 2.50 -2.01 0.99", "H 1.41 -0.83 2.91", "H -0.31 -0.43 2.77", "H 0.19 -2.11 2.95", "H -0.62 -1.74 -1.49", "Si -0.92 0.07 -2.94", "H -3.72 -0.78 -1.46", "H -1.87 2.45 -0.75", "H 0.52 -3.32 -2.37", "H 1.78 -0.32 -2.33", "H 1.46 -5.15 -0.70", "H 1.50 2.38 -0.71", "N -0.25 1.65 -2.80", "N 1.90 -4.83 -1.55", "H -5.09 -1.34 -0.69", "N -2.61 0.27 -3.04", "N -4.69 -1.01 -1.56", "H 2.88 -4.64 -1.42", "H 3.63 -2.85 -2.35", "N -0.50 -0.77 -4.41", "N -0.27 -3.22 -3.02", "H 4.77 -1.10 -0.70", "N -2.30 2.91 -1.55", "H -2.95 0.96 -2.36", "H -2.94 3.65 -1.31", "N 2.12 0.32 -3.04", "H 3.64 -0.08 -1.38", "N 4.27 -0.85 -1.54"]}, "run_times": ["the ground state of a slab in VASP, in PBEsol and then r²SCAN and then HSE06, with its answer to a field (177 atoms): 2,520 s on 16 vCPUs (Intel Xeon).", "a core hole of a slab in VASP, in PBEsol and then r²SCAN and then HSE06, 4 runs (177 atoms): 1,277 to 1,884 s each on 16 vCPUs (AMD EPYC, Intel Xeon)."]}